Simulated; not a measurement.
{"property": "XPS core-level shifts at a defect", "host": "Hf₀.₅Zr₀.₅O₂ in hafnia's polar orthorhombic form, with Hf and Zr in alternate (001) planes", "formula": "HfZrO4", "space_group": "Pc", "defect": "Mg on a site of Hf next to Ti on a site of Hf", "symbol": "Mg_Hf–Ti_Hf(-2)", "charge": -2, "series": ["Core-level shifts of Mg in Hf₀.₅Zr₀.₅O₂ in hafnia's polar orthorhombic form, with Hf and Zr in alternate (001) planes", "Core-level shifts of Ti in Hf₀.₅Zr₀.₅O₂ in hafnia's polar orthorhombic form, with Hf and Zr in alternate (001) planes", "Core-level shifts of the host's atoms around a guest on a site of Hf next to Ti on a site of Hf in Hf₀.₅Zr₀.₅O₂ in hafnia's polar orthorhombic form, with Hf and Zr in alternate (001) planes"], "method": "Every value is calculated by DFT, and not measured, in the plane-wave PAW program VASP 6.6.1. The cell has 144 sites, on a lattice from r²SCAN in our DFT code, with one mean-value k-point, a cutoff of 410 eV and the PAW files Hf_sv_GW, Mg_GW, O, Ti_sv and Zr_sv. The start is the lowest state of this charge in an earlier search of many sites, shapes and spins, in r²SCAN and HSE06. Its relaxation is in the meta-GGA r²SCAN, as a closed shell. That state's bonds, charges and core levels are used to choose at most three atoms, within 5.5 Å of the defect. On that structure, r²SCAN, the screened hybrid HSE06 and the GGA PBEsol give each one's binding energy as the difference of two total energies (ΔSCF), without and with a whole core hole. Its electron leaves the cell, the valence electrons relax, and the atoms and the other core electrons are held. The hole has no spin, and there is no spin–orbit coupling. Such an energy holds a constant of the PAW file, so only its shift is given, from a reference in the same supercell. Our own code aligns each cell with the perfect one by its far atoms' core levels, and takes out the potential of a charged defect's images, as Kumagai and Oba's point charges (Phys. Rev. B 89, 195205) in the crystal's calculated static permittivity. Bader charges are from critic2, with the smooth valence density summed in the whole density's basins, so they can differ from all-electron ones. The warm-ups start from neutral atoms' density, which in a charged cell draws a harmless warning from VASP's mixer (BRMIX).", "definitions": "A positive shift is to a higher binding energy. It's that between two peaks of one sample, with one Fermi level, in the limit of few defects. A defect that moves the Fermi level also moves all the peaks together, which isn't counted. A charged defect's own potential is counted, with no screening by free carriers or by a nearby defect of the other sign. The initial-state part is from the Kohn–Sham core level in the ground state, and the screening part is the rest, which is negative where the electrons screen the hole better than at the reference. The final state is the one that an SCF with a closed shell reached, and there are no satellites, widths or intensities. Few atoms lie beside a dilute defect, so a shift doesn't show that its peak could be seen. A small v is a vacancy.", "lab_check": "This method missed its lab check, whose mark was a mean miss of 25%. On 36 shifts of a host's atom with one or two known bonds changed, r²SCAN's mean miss was 0.63 eV, or 56% of the measured shifts' mean size (59% in HSE06 and 52% in PBEsol). Of the 34 that were measured at 0.3 eV or more, it gave 33 the right sign and 1 almost no shift, but it gave the smaller shift of Si–H in silicon the wrong sign. All are lines of O, C, Si, Ge or As, so no metal's line was checked, and none was measured at a lone defect in a bulk crystal. They are of the same bond at a surface, at an interface or in a film, where its strain, screening and charge differ. Our shift was too large in 13 of the 14 where our defect was charged (mostly O–H), and too small in 15 of the 22 where it was neutral. On 6 shifts between two forms of a guest, mostly in heavily doped or implanted samples, r²SCAN's mean miss was 2.55 eV (89%), with every sign right. Most of that miss is from two shifts in SiO₂ between forms of opposite charge, which it made about 2.5 times too large.", "known_error": "In our tests in r²SCAN, a cell about twice as large moved 35 shifts at 16 charged defects by a mean 0.02 eV (1.5% of their mean size) and at most 0.08, and 12 shifts at 6 neutral ones by a mean 0.04 eV (6%) and at most 0.15, at a deep defect in silicon. A cutoff of 600 eV with harder PAW files for the light elements moved 20 shifts by a mean 0.01 eV (0.7%). Like atoms' core levels in the perfect cells differ by up to 0.04 eV, and mostly by under 0.01, so a shift of under 0.1 eV means little. Searching 61 defects again, with three times the random moves, found a lower state at 7 of their 183 stable charges (4%).", "notes": ["In our test on one pair of gas molecules, the frozen core of this PAW file for Mg made the Mg 2p shift 13% larger than all-electron ΔSCF's in PySCF."], "lines": [{"line": "Mg 2p", "atom": "Mg1", "which": "the defect's own Mg", "neighbours_in_r²SCAN": "7 O at 2.05 to 2.52 Å", "Bader_charge_in_r²SCAN_e": 1.71, "against": "the line of Mg_Hf(-2) in the same crystal", "shift_eV": {"r²SCAN": 0.1, "HSE06": 0.11, "PBEsol": 0.1}, "agreement_between_methods": "The three methods don't settle the sign, as at least one is within 0.1 eV of zero. They span 0.01 eV, or 10% of their mean size.", "parts_in_r²SCAN_eV": {"initial_state": 0.11, "screening": -0.01}, "alignment_and_images_included_in_r²SCAN_eV": -0.02, "reference_sites_in_r²SCAN": [{"neighbours": "7 O at 2.06 to 2.52 Å", "Bader_charge_e": 1.71}]}, {"line": "Ti 2p", "atom": "Ti2", "which": "the defect's own Ti", "neighbours_in_r²SCAN": "7 O at 1.80 to 2.46 Å", "Bader_charge_in_r²SCAN_e": 2.29, "against": "the line of Ti_Hf(0) in the same crystal", "shift_eV": {"r²SCAN": -0.57, "HSE06": -0.55, "PBEsol": -0.49}, "agreement_between_methods": "The three methods agree on the sign. They span 0.08 eV, or 15% of their mean size.", "parts_in_r²SCAN_eV": {"initial_state": -0.61, "screening": 0.04}, "alignment_and_images_included_in_r²SCAN_eV": -0.36, "reference_sites_in_r²SCAN": [{"neighbours": "7 O at 1.87 to 2.41 Å", "Bader_charge_e": 2.32}]}, {"line": "O 1s", "atom": "O3", "which": "the O whose bonds the defect changes most, or one of several such, which is on or near a site of its own, 1.8 Å from the nearest part of the defect", "neighbours_in_r²SCAN": "1 Ti at 1.80 Å, 1 Zr at 2.21 Å and 1 Mg at 2.30 Å", "Bader_charge_in_r²SCAN_e": -1.21, "against": "the line of O on the same kind of site in the perfect crystal", "shift_eV": {"r²SCAN": -0.41, "HSE06": -0.42, "PBEsol": -0.41}, "shift_from_the_mean_line_of_all_its_sites_eV": {"r²SCAN": -0.63, "HSE06": -0.67, "PBEsol": -0.64}, "agreement_between_methods": "The three methods agree on the sign. They span 0.01 eV, or 2% of their mean size.", "parts_in_r²SCAN_eV": {"initial_state": -0.05, "screening": -0.36}, "alignment_and_images_included_in_r²SCAN_eV": -0.41, "reference_sites_in_r²SCAN": [{"share": 0.25, "neighbours": "2 Hf at 2.12 to 2.24 Å and 2 Zr at 2.15 to 2.26 Å", "Bader_charge_e": -1.34, "shift_from_the_mean_eV": 0.21}, {"share": 0.25, "neighbours": "2 Hf at 2.13 to 2.25 Å and 2 Zr at 2.13 to 2.26 Å", "Bader_charge_e": -1.34, "shift_from_the_mean_eV": 0.23}, {"is_this_atom's": true, "share": 0.25, "neighbours": "2 Hf at 2.04 to 2.13 Å and 1 Zr at 2.17 Å", "Bader_charge_e": -1.32, "shift_from_the_mean_eV": -0.22}, {"share": 0.25, "neighbours": "2 Zr at 2.04 to 2.16 Å and 1 Hf at 2.13 Å", "Bader_charge_e": -1.32, "shift_from_the_mean_eV": -0.22}]}], "structure_in_r²SCAN": {"shape": "One Mg lies on a 7-fold site of Hf, with 7 O at 2.05 to 2.52 Å. One Ti lies on a 7-fold site of Hf, with 7 O at 1.80 to 2.46 Å. Those two atoms are 3.68 Å apart.", "largest_force_eV_per_Å": 0.03, "triplet_above_the_closed_shell_at_this_structure_and_k_point_eV": 3.81, "nearest_and_most_shifted_atoms": {"columns": "atom, x, y and z (Å from the defect's middle), Bader charge (e), and initial-state shift (eV; Mg 2p, O 1s, Ti 2p and Zr 3d) from its own site in the perfect crystal, or for one of the defect's own atoms from its reference", "rows": ["Mg1 -1.330 -1.273 0.043 +1.71 +0.11", "Ti2 1.330 1.274 -0.042 +2.29 -0.61", "O3 0.466 -0.110 -0.806 -1.21 -0.05", "O4 1.799 0.373 1.662 -1.28 -0.09", "O5 -2.272 0.333 -0.806 -1.36 -0.72", "O6 3.042 0.364 -0.741 -1.29 -0.19", "O7 -0.034 2.305 1.116 -1.31 -0.26", "O8 2.268 2.649 -1.280 -1.32 -0.23", "O9 -0.817 -0.361 1.863 -1.33 -0.63", "O10 -2.763 -2.320 1.174 -1.36 -0.69", "O11 -0.263 -2.645 -1.319 -1.38 -0.64", "O12 -0.073 -2.733 1.233 -1.34 -0.60", "O13 2.566 2.733 1.215 -1.32 -0.35", "O14 -0.369 2.438 -1.385 -1.31 -0.56", "O15 -3.030 -2.442 -1.400 -1.32 -0.65", "O16 -3.476 0.387 1.772 -1.32 -0.25", "Zr17 -1.683 1.305 -2.539 +2.65 -0.45"]}, "references": {"Mg_Hf(-2)": "One Mg lies on a 7-fold site of Hf, with 7 O at 2.06 to 2.52 Å.", "Ti_Hf(0)": "One Ti lies on a 7-fold site of Hf, with 7 O at 1.87 to 2.41 Å."}, "primitive_cell_Å": ["0.0000 5.0511 0.0000", "-0.0077 0.0000 5.0781", "5.2654 0.0000 -0.0080"], "supercell_matrix": [[-2, 1, -1], [1, -2, -1], [-1, -2, 1]], "nearest_image_Å": 12.5}, "run_times": ["r²SCAN relaxation in VASP, with core levels and a triplet's single point, 3 runs (144 atoms): 909 to 2,182 s each on 16 vCPUs (AMD EPYC, Intel Xeon).", "r²SCAN relaxation of the perfect cell in VASP, with core levels (144 atoms): 748 s on 16 vCPUs (AMD EPYC).", "r²SCAN single point in VASP, and its Bader charges in critic2, 4 runs (144 atoms): 228 to 306 s each on 16 vCPUs (AMD EPYC, Intel Xeon).", "r²SCAN single points without a core hole and with each, in VASP, from a semilocal warm-up, 4 runs (144 atoms): 659 to 1,071 s each on 16 vCPUs (AMD EPYC).", "HSE06 single point without a core hole, in VASP, from a semilocal warm-up, 4 runs (144 atoms): 1,276 to 1,858 s each on 16 vCPUs (AMD EPYC, Intel Xeon).", "HSE06 single point with a core hole, in VASP, from a semilocal warm-up, 9 runs (144 atoms): 953 to 10,528 s each on 16 vCPUs (AMD EPYC, Intel Xeon).", "PBEsol single points without a core hole and with each, in VASP, from a semilocal warm-up, 4 runs (144 atoms): 225 to 913 s each on 16 vCPUs (AMD EPYC).", "PBEsol single point without a core hole, in VASP, from a semilocal warm-up (144 atoms): 122 s on 16 vCPUs (AMD EPYC)."]}